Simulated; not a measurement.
{"formula": "BaLaON", "space_group": "Pca2_1", "property": "band gap", "method": {"name": "HSE06, without phonons or spin–orbit coupling, but for the values that name the coupling", "program": "dft", "known_error": "In our tests on 150 semiconductors to which it gave 1 to 4 eV, HSE06 missed the measured gap by 0.3 eV on average, and was up to about 1 eV too narrow in ionic ones."}, "notes": ["Coordinates of k are in the reciprocal axes of the conventional cell."], "values": {"band_gap_eV": 2.11, "gap_type": "indirect", "valence_top_at": "zone-boundary point k = (0, 0.5, 0)", "conduction_bottom_at": "Γ", "least_direct_gap_eV": 2.2, "least_direct_gap_at": "Γ", "band_gap_with_spin_orbit_eV": 2.08}, "structure": {"cell": {"a": 7.524, "b": 8.709, "c": 5.713}, "sites": [["Ba", "4a", 0.084, 0.1315, 0], ["La", "4a", 0.0858, 0.6177, -0.0078], ["O", "4a", 0.068, 0.1403, 0.5288], ["N", "4a", 0.095, 0.6073, 0.5669]], "relaxed_in": "r²SCAN", "starting_structure": "a calculated one from the Open Quantum Materials Database"}, "ground_state": {"method": "r²SCAN", "program": "dft", "energy_above_hull_meV_per_atom": 52, "band_gap_eV": 1.4, "magnetic_order": "none"}, "notes_on_the_results": {"notes": ["The gap with spin–orbit coupling is HSE06's, less the 0.03 eV that the coupling takes from the gap in r²SCAN on this structure."]}, "run_times": {"this_property": ["HSE06 single point with band energies (16 atoms, 54 k-points, bands at 3 k-points): 54 s on 16 vCPUs (AMD EPYC).", "r²SCAN+SOC single point with band energies (16 atoms, 24 k-points, with a search for the band edges over many further k-points): 1.9 min on 16 vCPUs (AMD EPYC).", "Together these used 46 vCPU-minutes.", "Of these, the runs added for a study of the band edges with spin–orbit coupling (methods run: r²SCAN+SOC) used 31 vCPU-minutes.", "A calculation may also rest on runs that weren't added for it."]}}